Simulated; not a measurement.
{"formula": "Y5Ir4In", "space_group": "P4/mmm", "property": "optical response and colour of a metal", "method": {"name": "r²SCAN", "program": "dft", "known_error": "In our tests on 21 metals, its reflectance near 633 nm missed the measured one by 4 percentage points in the median, but by 19 to 28 in copper, TiN and AuAl₂, and in an earlier test by 38 in VN."}, "notes": ["The spectrum is that of independent particles, without local fields or spin–orbit coupling. The free electrons' damping isn't calculated, but taken as 0.1 eV. The transitions between bands are smeared by 0.1 eV, and their lifetimes, which would smooth peaks and dips, are left out.", "A reflectance is a flat surface's at normal incidence, and the colour is that of its mirror reflection in daylight. They and ε are means over polarisations. The film is free-standing and has that mean ε, and the sunlight is AM1.5G. The sphere is far smaller than the wavelength, and a value for a range is a mean over photon energy.", "The lowest plasmon is taken as the first energy at which ε₁ rises through zero with an ε₂ under 2, or under 5 if that zero is sharp. The strongest peak of energy loss can lie far higher. Over 8 eV ε₁ often grazes zero, so the plasmon can be many eV wide, and another zero could have counted. Its energy hasn't been tested against measurement."], "structure": {"cell": {"a": 3.358, "c": 18.944}, "sites": [["Y", "1a", 0, 0, 0], ["Y", "2g", 0, 0, 0.1856], ["Y", "2g", 0, 0, 0.371], ["Ir", "2h", 0.5, 0.5, 0.0932], ["Ir", "2h", 0.5, 0.5, 0.2812], ["In", "1d", 0.5, 0.5, 0.5]], "relaxed_in": "r²SCAN", "starting_structure": "a calculated one from the Alexandria database"}, "values": {"unscreened_plasma_energy_of_free_electrons_eV": 3.96, "polarisation_of_plasmon_and_onset": "none, as they are those of the mean ε", "lowest_plasmon_eV": 11.38, "interband_onset_eV": null, "reflectance_percent": {"450 nm": 40, "550 nm": 46, "633 nm": 58, "650 nm": 58}, "permittivity_at_633_nm": {"ε1": -5.3, "ε2": 12}, "interband_ε2": {"0.5 eV": 90, "0.75 eV": 73, "1 eV": 37, "1.25 eV": 28, "1.5 eV": 19, "2 eV": 11, "3 eV": 9.8, "5 eV": 12}, "plasmonic_quality_−ε1/ε2_at_633_nm": 0.44, "colour_CIELAB": {"L*": 74, "a*": 6, "b*": 8, "C*": 10}, "sunlight_absorbed_by_an_opaque_piece_percent": 39, "daylight_through_a_10_nm_film_percent": 39, "width_of_hyperbolic_range_eV": 0.0, "absorption_of_a_small_sphere_in_water_um2_per_um3": {"400 to 700 nm": 22, "700 to 1350 nm": 5.3}, "mean_interband_ε2_from_800_to_2500_nm": 48}, "ground_state": {"method": "r²SCAN", "program": "dft", "energy_above_hull_meV_per_atom": 23, "magnetic_order": "none"}, "notes_on_the_results": {"notes": ["The free electrons' plasma energy is 3.96 eV (3.9 across c and 4.0 along c). The mean ε₁ first rises through zero at 2.43 eV, but with an ε₂ of 9.6 that is too damped to count as a plasmon. The lowest zero that is sharp, or has little loss, is the plasmon at 11.38 eV.", "Up to 8 eV, the mean ε₂ of the transitions between bands has a local peak of 13 at 4.7 eV. It is already over 1 at 0.3 eV, the lowest energy that is looked at, so no onset is given. A clear window, in which it stays under 1 just above the plasmon, is looked for only where the plasmon lies under 5 eV.", "At 633 nm, depending on the polarisation, it reflects 59% across c and 55% along c, a contrast of 4 points.", "The absorption of a small sphere of it in water has no strong, clear peak between 0.5 and 5 eV, but rises to 46 μm² per μm³ by 5 eV. The sphere's plasmon needs ε₁ near −3.5 and a small ε₂.", "From 4.68 eV to 5.03 eV, ε₁ is negative for one polarisation and positive for another, and that is the widest of several such stretches. But to count as hyperbolic it has to be larger in size than ε₂ in both, and no such range is 0.05 eV wide. Within that stretch it comes nearest at 4.79 eV, where ε is −2.5 + 14i across c and 2.2 + 13i along c."]}, "run_times": {"this_property": ["r²SCAN single point with independent-particle optics (10 atoms, 324 k-points, 162-point k-mesh for the optics, 175 bands, k·p interpolation between the k-points): 3.6 min on 4 vCPUs (Intel Xeon)."]}}